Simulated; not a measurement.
{"formula": "TlBrF2", "space_group": "C2/m", "property": "Bader charges", "method": {"name": "r²SCAN+rVV10, with Bader's analysis of the density", "program": "our DFT code", "known_error": "In our tests on over 100 crystals, our DFT code's and VASP's mean charges of an element differed by 0.01 e in the median, and by about 0.3 e at most, in perchlorates, where our DFT code's match a calculation with all the electrons."}, "notes": ["A Bader charge is not an oxidation state: in a salt it's usually smaller, and in an alloy it also counts how the atoms share the space.", "Our own script averages the atoms' charges, and gives any maximum of the density on a bond between two like atoms of a non-metal or metalloid to those atoms.", "The values leave out spin–orbit coupling.", "The remaining notes are on the crystal's structure and ground state.", "The gap of a halide in r²SCAN+rVV10 is typically 25 to 35% too narrow, by our tests."], "structure": {"cell": {"a": 5.649, "b": 11.596, "c": 5.147, "beta": 95.97}, "sites": [["Tl", "4g", 0, 0.162, 0], ["Br", "4i", 0.2479, 0, 0.2829], ["F", "8j", 0.1958, 0.3001, 0.2249]], "relaxed_in": "r²SCAN+rVV10", "starting_structure": "a calculated one, made by putting other elements into a structure from the Materials Project or the Crystallography Open Database and relaxing it with the learned potential PET-OMat"}, "values": {"mean_charges_e": {"Tl": 1.63, "Br": -0.27, "F": -0.68}, "mean_basin_volumes_Å3": {"Tl": 17.1, "Br": 34.0, "F": 16.3}}, "ground_state": {"method": "r²SCAN+rVV10", "program": "our DFT code", "energy_above_hull_meV_per_atom": 58, "magnetic_order": "none"}, "run_times": {"this_property": ["Our DFT code, r²SCAN+rVV10 single point with Bader charges (8 atoms, 240 k-points): 31 s on 4 vCPUs (Intel Xeon)."]}}